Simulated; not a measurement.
{"formula": "Pt2TeS6", "space_group": "P-31m", "property": "plasma frequency and Fermi velocity", "method": {"name": "r²SCAN+rVV10", "program": "The DFT code and BoltzTraP2 26.3.1", "known_error": "In our tests on 28 metals, its plasma frequencies missed the measured ones by 13% in the median and were mostly too high, most of all in the magnets Fe and FeSn, at 1.7 and 2.6 times the measured."}, "notes": ["BoltzTraP2 interpolated the bands from 376 irreducible k-points. The sums over the Fermi surface are at 300 K, without spin–orbit coupling. The plasma frequency is Drude's, unscreened. All electrons are taken to have one mean free path λ, which isn't calculated. Correlations that make electrons heavier are left out."], "caution": "Some of these results are doubtful; see the notes after them.", "values": {"plasma_frequency_eV": 0.65, "rms_fermi_velocity_1e5_m_per_s": 2.17, "resistivity_times_mean_free_path_1e-16_ohm_m2": 263}, "structure": {"cell": {"a": 6.214, "c": 5.688}, "sites": [["Pt", "2c", "1/3", "2/3", 0], ["Te", "1a", 0, 0, 0], ["S", "6k", 0.362, 0, 0.2398]], "relaxed_in": "r²SCAN+rVV10", "starting_structure": "a calculated one from the Alexandria database"}, "ground_state": {"method": "r²SCAN+rVV10", "program": "dft", "energy_above_hull_meV_per_atom": 97, "magnetic_order": "none"}, "notes_on_the_results": {"notes": ["On their own k-mesh, these sums have 0.072 states per eV and atom at the Fermi level.", "The resistivity times λ is 262 × 10⁻¹⁶ Ω m² in the ab plane and 265 along c, with a harmonic mean of 263.", "In this method it has few carriers, whose number rests on a slight overlap of the bands, so these figures are only rough.", "The remaining notes are on the crystal's structure and ground state.", "The ground state's bands, in r²SCAN+rVV10, touch or overlap only slightly, and that functional can close a real gap."]}, "run_times": {"this_property": ["r²SCAN+rVV10 single point with band energies, 5 runs (9 atoms, 7×7×7 k-mesh): from 7 s (bands at 65 k-points) to 12 s (bands at 320 k-points) on 16 vCPUs (AMD EPYC), summing to 51 s.", "BoltzTraP2, band interpolation and Boltzmann transport, 3 runs (9 atoms, 4 bands): from 2 s (138 irreducible k-points) to 3 s (376 irreducible k-points) on 4 vCPUs (AMD EPYC), summing to 8 s.", "Together these used 14 vCPU-minutes."]}}